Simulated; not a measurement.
{"material": "amorphous As₁₄Sn₁₁Te₇₅", "family": "selector and phase-change alloys", "design": {"base": "Te", "second": "As", "second_percent": 14, "third": "Sn", "third_percent": 11, "fourth": null, "fourth_percent": 0}, "nominal_atomic_percent": {"As": 14.0, "Sn": 11.0, "Te": 75.0}, "method": "One cell of this glass, which learned potentials quenched from the melt and DFT then relaxed. One cell's values scatter about the glass's. The melts were cooled under a load, which was chosen to bring six trial glasses near their measured densities. So fast a quench leaves more disorder than a real glass has, and the composition may really crystallise or unmix. VASP then calculated the cells in r²SCAN+rVV10 at one k-point, without spin. A cell counts as relaxed if no force is over 0.15 eV/Å. A learned potential proposes how the ions follow a strain or a field, and directions in which it slides are pinned. That can leave one cell's modulus a fifth too high. The moduli are Voigt's averages, an upper bound. Neighbours are counted within 0.4 Å of the sum of their covalent radii but not across four-membered rings, and their means are over the atoms. The mean bond length averages each kind of bond's median. The formation energy is from the elements' crystals and molecules, whose runs had their own cutoff and k-meshes, with no correction. The electrons' responses are plain r²SCAN's. The spectrum is of independent electrons on a finer mesh, with the empty bands raised by HSE06's shift. Tauc's line is fitted where α is 100,000 to 400,000 per cm. The index is at 1550 nm, from that spectrum alone. The index leaves out the defects' absorption, below the Tauc gap or under 0.25 eV in r²SCAN. A nearly gapless cell's index can be a fifth from the others'.", "check_against_measurements": {"summary": "Against measurements on chalcogenide films and glasses, this method's mean error, and its root-mean-square error in a change, were: density 3% low and 4% (32 cases, and 1 with no value); Young's modulus 14% low and 20% (32 cases); index 7% high and 11% (18 cases); dielectric constant κ 4% high and 24% (8 cases, and 2 with no value); Tauc gap 22% low and 29% (27 cases). Over amorphous materials of all sorts, they were 1% high and 2% for 50 bond lengths, and 1% high and 13% for 53 coordination numbers. Between like materials the Tauc gap did no better than predicting no change. There were too few cases to judge dielectric constant κ. No formation energy or thermal conductivity was compared.", "properties": {"density": {"bar": "met", "least_change_taken_as_resolved": "10%"}, "Young's modulus": {"bar": "missed, with an error in a change of 20%, against a bar of 13% and 44% for predicting no change", "least_change_taken_as_resolved": "22%"}, "refractive index": {"bar": "missed, with an error in a change of 11%, against a bar of 3.5% and 22% for predicting no change", "least_change_taken_as_resolved": "13%"}, "mean bond length": {"bar": "missed, with an error in a change of 2.7% among films, against a bar of 2% and 22% for predicting no change", "least_change_taken_as_resolved": "4%"}, "mean coordination number": {"bar": "missed, with an error in a change of 13% (15% among films), against a bar of 10% and 69% for predicting no change", "least_change_taken_as_resolved": "17%"}}, "failed": {"Tauc gap, between like materials": "an error in a change of 29%, against a bar of 9% and 24% for predicting no change"}}, "atoms_in_the_cell": {"As": 14, "Sn": 11, "Te": 75}, "density_g_per_cm3": 5.751, "youngs_modulus_gpa": 20.564, "mean_coordination": 2.54, "mean_bond_length_angstrom": 2.837, "formation_energy_ev_per_atom": 0.052, "bulk_modulus_gpa": 18.578, "shear_modulus_gpa": 7.816, "failures": [], "structure_from_the_learned_potential": {"cubic_cell_side_angstrom": 14.897, "positions_angstrom": {"As": [[7.328, 13.393, 7.34], [3.354, 13.582, 6.67], [0.043, 5.026, 8.336], [0.799, 11.143, 12.302], [13.46, 11.376, 4.942], [7.494, 9.353, 11.189], [1.726, 13.206, 8.513], [3.159, 0.037, 0.296], [14.747, 14.086, 7.137], [2.077, 6.083, 9.378], [3.391, 2.431, 0.7], [5.33, 10.892, 1.312], [12.007, 2.201, 2.953], [4.879, 5.112, 3.23]], "Sn": [[8.973, 2.01, 9.781], [9.928, 6.473, 10.188], [9.664, 5.754, 2.492], [9.526, 10.86, 0.005], [10.911, 0.055, 7.324], [9.328, 14.044, 3.95], [6.404, 2.154, 0.89], [8.094, 10.188, 3.907], [3.833, 2.923, 6.504], [5.758, 5.684, 11.249], [14.43, 2.966, 14.798]], "Te": [[7.699, 4.68, 8.999], [14.195, 12.794, 10.947], [4.773, 0.252, 8.246], [12.726, 13.059, 1.576], [2.374, 8.968, 1.326], [9.735, 10.639, 12.0], [3.665, 4.009, 9.511], [6.273, 7.909, 7.737], [9.488, 12.199, 6.368], [12.816, 2.939, 11.751], [4.874, 11.684, 9.978], [10.557, 11.568, 2.829], [13.2, 11.522, 7.608], [2.919, 0.383, 10.416], [1.157, 10.663, 7.705], [5.644, 10.945, 13.459], [6.584, 13.201, 1.653], [1.39, 3.094, 2.442], [3.661, 6.212, 13.443], [8.117, 0.991, 6.972], [13.587, 0.674, 8.991], [3.356, 9.016, 13.302], [2.985, 7.146, 7.126], [2.02, 5.142, 5.517], [11.554, 6.587, 13.784], [0.131, 10.704, 1.001], [11.947, 12.755, 13.869], [4.475, 11.175, 7.053], [12.161, 0.068, 4.511], [7.985, 7.16, 12.56], [6.689, 5.023, 1.293], [0.998, 2.61, 9.011], [2.183, 3.042, 13.36], [0.529, 14.643, 0.135], [0.925, 6.171, 12.261], [11.687, 6.583, 7.286], [3.418, 14.108, 2.79], [10.037, 3.469, 12.135], [10.71, 0.408, 13.486], [7.744, 12.984, 9.928], [12.806, 5.944, 2.893], [14.517, 6.086, 0.059], [13.373, 5.464, 10.537], [5.578, 11.516, 4.293], [5.093, 7.627, 3.954], [7.346, 9.201, 1.19], [11.903, 9.151, 10.745], [3.957, 13.231, 12.129], [6.322, 4.002, 5.142], [10.859, 8.688, 5.695], [0.402, 0.171, 12.224], [1.166, 11.582, 4.412], [7.676, 13.078, 13.934], [8.705, 8.908, 8.812], [9.608, 1.154, 1.044], [10.357, 14.22, 10.172], [13.822, 9.749, 13.561], [6.696, 1.047, 11.275], [9.351, 4.262, 6.576], [0.73, 14.76, 3.584], [1.16, 1.378, 6.056], [1.35, 9.514, 10.292], [11.231, 8.457, 0.889], [9.636, 3.027, 3.776], [13.5, 8.756, 4.514], [6.79, 3.286, 12.914], [13.642, 3.793, 4.39], [1.862, 5.823, 1.816], [7.776, 7.488, 4.853], [5.127, 1.581, 3.935], [10.777, 4.19, 0.223], [1.653, 8.798, 4.159], [11.496, 2.96, 7.786], [4.787, 8.189, 10.08], [13.721, 7.991, 8.633]]}}, "structure_relaxed_by_dft": {"cubic_cell_side_angstrom": 15.1, "positions_angstrom": {"As": [[7.631, 13.625, 7.414], [3.282, 13.497, 6.827], [0.186, 4.959, 8.58], [0.847, 11.28, 12.397], [13.458, 11.623, 5.179], [7.71, 9.57, 11.33], [1.625, 13.285, 8.706], [3.017, 14.982, 0.384], [14.864, 14.325, 7.35], [2.219, 6.096, 9.554], [3.296, 2.33, 0.662], [5.424, 11.018, 1.422], [12.091, 2.334, 2.934], [4.878, 5.226, 3.164]], "Sn": [[9.302, 2.214, 9.833], [10.153, 6.687, 10.189], [10.229, 6.162, 2.717], [9.548, 11.088, 15.06], [11.063, 0.173, 7.272], [9.401, 14.278, 3.83], [6.301, 2.193, 0.955], [8.198, 10.342, 3.97], [3.95, 2.946, 6.734], [6.052, 5.787, 11.321], [14.567, 3.07, 15.033]], "Te": [[7.911, 4.724, 9.046], [14.422, 13.021, 11.196], [4.892, 14.881, 8.449], [12.955, 13.004, 1.602], [2.361, 8.979, 1.581], [10.009, 10.809, 12.091], [3.861, 4.004, 9.589], [6.23, 8.019, 7.948], [9.74, 12.528, 6.3], [13.198, 2.95, 11.989], [4.848, 11.59, 9.804], [10.651, 11.727, 2.816], [13.245, 11.582, 7.869], [3.243, 0.161, 10.716], [0.878, 10.78, 7.953], [5.805, 10.772, 13.658], [6.656, 13.285, 1.587], [1.426, 3.079, 2.445], [3.711, 6.31, 13.542], [8.294, 1.085, 6.99], [13.868, 0.828, 9.231], [3.328, 9.055, 13.625], [2.926, 7.219, 7.281], [2.119, 5.044, 5.789], [11.687, 6.76, 13.993], [0.091, 10.726, 1.021], [11.979, 12.997, 14.126], [4.316, 11.06, 7.023], [12.173, 0.175, 4.459], [8.217, 7.338, 12.626], [6.79, 5.023, 1.341], [1.223, 2.558, 9.343], [2.064, 2.964, 13.536], [0.399, 14.859, 0.165], [1.023, 6.258, 12.464], [11.778, 6.657, 7.313], [3.289, 14.266, 2.918], [10.421, 3.478, 12.226], [10.795, 0.487, 13.8], [8.19, 13.327, 9.981], [13.236, 6.129, 3.023], [14.76, 6.185, 0.017], [13.631, 5.514, 10.648], [5.75, 11.842, 4.225], [5.077, 7.732, 3.935], [7.44, 9.309, 1.28], [12.055, 9.261, 10.769], [4.672, 13.277, 12.408], [6.32, 4.077, 5.105], [10.868, 8.933, 6.033], [0.652, 0.1, 12.474], [0.931, 11.737, 4.517], [7.347, 13.275, 13.796], [8.734, 9.037, 8.862], [9.446, 1.142, 1.058], [10.668, 14.533, 10.218], [14.096, 9.92, 13.743], [6.969, 1.24, 11.246], [9.547, 4.206, 6.544], [0.685, 14.937, 3.759], [1.062, 1.293, 6.156], [1.171, 9.509, 10.459], [11.377, 8.758, 0.806], [9.746, 3.281, 3.666], [13.386, 9.037, 4.622], [7.036, 3.485, 12.892], [13.763, 3.809, 4.413], [1.948, 5.816, 1.787], [7.647, 7.686, 5.01], [5.375, 1.701, 3.863], [10.601, 4.616, 0.301], [1.387, 8.925, 4.276], [11.739, 2.993, 7.878], [4.849, 8.716, 10.316], [13.924, 7.901, 8.694]]}}, "run_times": ["melt and quench on a learned NEP in LAMMPS, and an anneal on PET-MAD-S 1.6, 6 runs (100 atoms): 632 to 1,058 s each on 4 vCPUs (AMD EPYC, Intel Xeon).", "r²SCAN+rVV10 relaxation in VASP, 6 runs (100 atoms): 963 to 3,033 s each on 16 vCPUs (AMD EPYC, Intel Xeon).", "a step, with no result, 4 runs: 66 to 129 s each on 16 vCPUs (AMD EPYC, Intel Xeon).", "r²SCAN+rVV10 elastic constants in VASP, 6 runs (100 atoms): 1,378 to 2,094 s each on 16 vCPUs (AMD EPYC).", "HSE06 levels in VASP, 4 runs (100 atoms): 167 to 232 s each on 16 vCPUs (Intel Xeon).", "r²SCAN optical spectrum in VASP, 4 runs (100 atoms): 672 to 894 s each on 16 vCPUs (AMD EPYC)."]}